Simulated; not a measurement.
{"formula": "Sr2U3S8", "space_group": "C2/m", "property": "magnetic ground state among collinear orders", "method": {"name": "r²SCAN+rVV10", "program": "dft", "known_error": "On compounds of Ce, Yb and the actinides in our tests, it told rightly whether a magnet has a net moment or is an antiferromagnet in 29 of 41, and gave moments to 30 of 43 that have no magnetic order. Its competing phases and elements may have used any of our builds. Put on one zero, their energies agreed within 0.13 meV per atom in nine of ten, but about one magnetic run in fifty ended in another state."}, "notes": ["The moments are spins alone, and a site's is that within a sphere whose radius is about 0.4 of its atom's shortest bond.", "A label such as U1 counts that element's sites, in the structure's order.", "The values with spin–orbit coupling rest on a further run, with no atom moved and the spins started along c. All the others leave it out. A small change in an actinide's spin doesn't show that the coupling matters little.", "The polarisation is averaged over about 0.1 eV.", "A partly filled 5f shell has several states in r²SCAN, and a calculation can end in one that is up to 0.1 eV per atom above the lowest, with another gap and another ranking of the magnetic orders.", "The moments on uranium are the spins alone, without the orbital moment, which opposes the spin and is usually as large or larger. The real moments on uranium, and their order, may be quite different, or they may vanish.", "r²SCAN+rVV10 can give a metal moments that are too large, or that the real one lacks, and can choose the wrong order."], "caution": "Some of these results are doubtful; see the notes after them.", "structure": {"cell": {"a": 14.219, "b": 8.151, "c": 6.903, "beta": 110.35}, "sites": [["Sr", "4i", 0.2732, 0, 0.844], ["U", "2a", 0, 0, 0], ["U", "4h", 0, 0.259, 0.5], ["S", "4i", 0.1062, 0, 0.4152], ["S", "4i", 0.3874, 0, 0.5559], ["S", "8j", 0.1133, 0.2252, 0.9011]], "relaxed_in": "r²SCAN+rVV10", "starting_structure": "a calculated one from the Alexandria database"}, "values": {"magnetic_order": "ferromagnetic", "kind_of_order_is_decided_in_this_method": false, "net_moment_μB_per_formula_unit": 6.0, "magnetisation_T": 0.19, "site_moments_μB": {"U1": 1.95, "U2": 1.89, "S1": -0.07, "S2": -0.07, "S3": -0.06}, "spin_polarisation_at_fermi_level_percent": 100, "whole_band_gap_of_the_insulating_spin_eV": 3.0, "with_spin_orbit": {"sizes_of_spin_moments_μB": {"U": 1.78}, "net_spin_moment_μB_per_formula_unit": 5.67}, "without_it_on_the_same_k_points": {"sizes_of_spin_moments_μB": {"U": 1.91}, "net_spin_moment_μB_per_formula_unit": 6.0}, "list_of_orders": [{"order": "parallel spins", "energy_meV_per_magnetic_atom": 0}, {"order": "spins opposed in none of the U2–U2 pairs at 3.93 Å, none of the U1–U2 pairs at 4.05 Å, all at 7.02 Å and all of the U2–U2 pairs at 7.11 Å", "energy_meV_per_magnetic_atom": 0.3}, {"order": "spins opposed in none of the U2–U2 pairs at 3.93 Å, half of the U1–U2 pairs at 4.05 Å, half at 7.02 Å and all of the U2–U2 pairs at 7.11 Å", "energy_meV_per_magnetic_atom": 16.9}, {"order": "spins opposed in all of the U2–U2 pairs at 3.93 Å, none of the U1–U2 pairs at 4.05 Å, half at 7.02 Å and half of the U2–U2 pairs at 7.11 Å", "energy_meV_per_magnetic_atom": 23}]}, "ground_state": {"method": "r²SCAN+rVV10", "program": "dft", "energy_above_hull_meV_per_atom": 98}, "notes_on_the_results": {"notes": ["By their coarse meshes of k-points, the list's energies can be several meV off.", "The magnetic order is undecided, since the lowest states are too close to rank with confidence. One of them has opposed spins and no net moment, and the values are for another.", "This is the lowest state found from 15 collinear starts. The list's distances and energies, per U, are from rougher runs with fewer k-points, on the structure relaxed from parallel spins. With the full k-points, and relaxed only where that promised a gain, the best other state lies 0.2 meV per U higher. The list leaves out further states, from +17.1 up.", "It is a half-metal, with its gap in the minority spin. r²SCAN puts the filled 5f levels of uranium too high and the empty ones too low, which can close a gap, and then makes its magnetic order and spin polarisation unreliable."]}}